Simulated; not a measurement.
{"formula": "SrCuTeF", "space_group": "P4/nmm", "property": "self-trapping of a carrier as a small polaron", "of": {"carrier": "electron"}, "method": {"name": "r²SCAN supercell at one k-point, searched from several distortions in PBEsol, with the carrier's self-interaction avoided by taking its energy from an orbital of the distorted, neutral cell and its forces from a run with a twentieth of it", "program": "VASP 6.6.1, with our DFT code for the permittivities", "known_error": "In 34 cases in oxides and halides, of which only three were free holes, it agreed with measurement on whether a carrier traps itself."}, "notes": ["A starting distortion around a single atom was calculated for Cu and Sr, and for no other element.", "The values leave out spin–orbit coupling.", "The remaining notes are on the crystal's structure and ground state.", "r²SCAN puts Cu's and Ag's filled d levels too high, so such a compound's gap is typically 0.6 to 1.1 eV too narrow, and can close.", "With spin–orbit coupling a gap in r²SCAN is usually too narrow, so it needn't be nearer the real one than the gap without."], "values": {"trapping_energy_eV": 0.0}, "structure": {"origin_choice": 2, "cell": {"a": 4.24, "c": 9.206}, "sites": [["Sr", "2c", 0.25, 0.25, 0.3542], ["Cu", "2a", 0.75, 0.25, 0], ["Te", "2c", 0.25, 0.25, 0.8262], ["F", "2b", 0.75, 0.25, 0.5]], "relaxed_in": "r²SCAN", "starting_structure": "a calculated one from the Materials Project"}, "ground_state": {"method": "r²SCAN", "program": "our DFT code", "energy_above_hull_meV_per_atom": 11, "magnetic_order": "none"}, "notes_on_the_results": {"notes": ["The supercell has 48 atoms, and its images lie 9.5 Å apart. In that cell, at one mean-value k-point, away from Γ, VASP relaxed three starting distortions with PBEsol, in which none bound the electron, and then the likeliest of them with r²SCAN. In r²SCAN, at that k-point, the undistorted cell's lowest empty orbital is 59% on Cu, 20% on Sr and 18% on Te, counting only what lies within spheres about the atoms, which would miss much of it if it is s-like.", "No self-trapped electron was found. From the likeliest starting structure it spread too far to count as localised in both functionals, even when the forces that it exerts on the atoms were artificially increased. So the trapping energy is given as 0. A large polaron, wider than the cell, isn't ruled out."]}, "run_times": {"this_property": ["Our DFT code, r²SCAN single point (8 atoms, 64 k-points): 6 s on 4 vCPUs (AMD EPYC).", "Our DFT code, r²SCAN DFPT Γ-point phonons, permittivity and Born charges with their ground state (8 atoms, 100 k-points, further k-points of its own for the field's response): 28 s on 16 vCPUs (AMD EPYC).", "pydefect, finite-size charge corrections: 3 s on 4 vCPUs (AMD EPYC)."]}}